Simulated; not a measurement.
{"material": "amorphous SiO₂/largely crystalline HfO₂ with an oxide layer of 50% La and 50% Zr", "family": "dipole layers between amorphous silica and largely crystalline hafnia", "design": {"dopant": "Zr", "codopant": "La", "share": 50}, "added_cations_1e14_per_cm2": {"La": 3.63, "Zr": 3.63}, "method": "Learned potentials made this structure. NEP89 quenched the two films, and PET-MAD relaxed them, and then, with every mass set to 25 u, melted the middle of the stack at 5000 K, held it at 3200 K for 4.5 ps, cooled it to 1400 K in 9 ps and then to 100 K, and relaxed it. r²SCAN at 500 eV (PAW, Γ point, dipole correction) then relaxed it for up to 12 steps, towards 0.12 eV/Å. Atoms tagged 0 stayed where the potentials put them, and those tagged 2 moved as one body. The undoped stacks' and crystalline oxides' values were calculated beforehand in the DFT code, with the same PAW files. A threshold shift is the vacuum step of a blank, which is the same stack with a layer of HfO₂, less this stack's.", "check_against_measurements": "This method missed its check: for six elements, differences between mean shifts were 0.32 V off, where 0.25 was allowed and predicting no change gives 0.44. That supports a large change's direction, and not its size. The other quantities are unchecked. No measured shift was compared for Zr.", "limits": "There is no silicon channel, gate metal or fixed charge, and the layer was put at the interface by hand. The potentials have no explicit long-range electrostatics. PET-MAD's energies favour large dipoles more than r²SCAN's do, so it probably exaggerates differences between layers. The slab's free faces can set its gap. The melt's height is fixed by an assumed volume for each oxide, which the added thickness mostly repeats.", "note": "This is one small glass. Its step scatters from glass to glass by 0.6 to 1.2 V, depending on the layer, so only the mean of many is a prediction. A state's shares are as the DFT code divides it among the atoms, and another division would give other shares.", "zero_of_the_shifts": "The blank only adds HfO₂ to HfO₂, which should shift nothing, yet its vacuum step lies 0.26 ± 0.05 V from that of the stack with no layer, for an unknown cause. So the zero of these shifts is unsure by about that much, and those from the blank were mostly more negative than the measured ones.", "threshold_shift_of_all_cells_V": {"mean": -0.437, "standard_error": 0.067, "cells": 128, "mean_from_the_stack_with_no_layer": -0.173}, "r2SCAN": {"vacuum_step_hafnia_less_silica_eV": -1.255, "slab_gap_eV": 4.357, "highest_filled_state_shares": {"Si": 0.0, "O": 0.94, "Hf": 0.02, "Zr": 0.03, "La": 0.02}, "lowest_empty_state_shares": {"Si": 0.01, "O": 0.38, "Hf": 0.36, "Zr": 0.19, "La": 0.07}, "threshold_shift_V": -0.767, "largest_force_left_eV_per_angstrom": 0.102, "dopants": {"La": {"effective_coordination_number": 4.59, "oxygen_bond_angstrom": 2.388, "share_of_its_oxygens_on_Si": 0.47, "share_of_its_oxygens_on_Hf": 0.47}, "Zr": {"effective_coordination_number": 4.83, "oxygen_bond_angstrom": 2.053, "share_of_its_oxygens_on_Si": 0.47, "share_of_its_oxygens_on_Hf": 0.41}}, "Si_O_Si_bridges": 42, "oxygens_on_one_Si": 12, "O_O_bonds": 0}, "structure_from_the_learned_potentials": {"cell_angstrom": [10.5, 10.5, 30.0], "elements": "Si O Si O Si O Si Si O O O Si O Si O O O Si O O O O Si O Si O O O O Si O O O O O O Si Si Si Si Si O O O O O Si O O O O O O O O O Si O O O Si Si O O O Si O Si O O Si Si O O Hf Hf O O Hf O Hf O O O O Hf Hf O Hf O Hf O O Hf O O O O O Hf O Hf O O O O Hf O O O O Hf O O Hf O O Hf Hf O O Hf O Hf Hf O Hf O O O Hf O O O Hf O O O O O O Hf Hf O O Zr O O O Zr Zr O O La O La O O O O O O Zr La La O", "tags": "0101000011111101111111011001100100101110100001111000001000010100110100101212211221211221122211122111212111112212111122111222121212212212221212221111111111111111111111", "positions_angstrom": [[3.743, 9.258, 7.562], [10.043, 4.134, 13.052], [0.996, 9.025, 6.721], [5.713, 3.891, 10.746], [5.669, 6.847, 7.728], [3.729, 0.395, 7.776], [1.188, 6.043, 6.401], [9.689, 3.949, 6.17], [6.478, 10.133, 15.108], [4.877, 10.207, 11.717], [6.954, 5.17, 17.329], [8.686, 1.61, 9.596], [1.754, 6.93, 10.222], [1.818, 5.372, 10.745], [6.398, 7.084, 9.153], [1.509, 4.48, 14.908], [5.523, 1.04, 17.079], [0.711, 5.1, 13.637], [0.45, 4.667, 10.161], [9.036, 0.775, 10.951], [9.261, 10.102, 18.685], [3.143, 4.514, 10.264], [3.985, 4.706, 6.523], [0.076, 10.184, 12.93], [8.766, 3.304, 13.594], [5.349, 4.508, 5.597], [6.988, 3.467, 7.431], [8.345, 3.148, 10.131], [9.17, 1.716, 13.522], [10.188, 5.199, 8.836], [9.614, 4.097, 7.797], [1.418, 9.404, 10.804], [8.946, 6.193, 9.12], [3.477, 3.138, 6.761], [1.698, 5.391, 12.361], [4.702, 2.614, 8.843], [4.041, 0.951, 12.291], [7.724, 9.25, 14.488], [4.292, 3.318, 10.259], [4.295, 1.884, 7.458], [7.282, 3.981, 11.086], [2.595, 9.152, 6.413], [4.532, 5.652, 7.773], [8.241, 4.316, 5.465], [0.747, 9.041, 8.331], [2.517, 0.442, 12.681], [3.14, 7.991, 14.343], [7.175, 7.778, 14.201], [2.668, 6.95, 15.5], [8.18, 1.117, 6.426], [0.695, 7.567, 6.054], [9.844, 1.242, 8.436], [0.072, 10.287, 6.233], [0.232, 5.026, 5.584], [7.973, 8.124, 10.842], [2.716, 5.594, 5.998], [6.854, 4.629, 6.279], [5.634, 1.477, 6.646], [7.288, 1.22, 8.837], [7.507, 3.464, 12.592], [9.772, 1.103, 6.784], [9.183, 0.438, 12.529], [5.046, 8.304, 7.226], [3.22, 8.6, 8.955], [7.503, 5.586, 11.089], [7.78, 6.795, 10.025], [6.85, 6.189, 6.789], [1.722, 8.428, 9.557], [0.929, 5.877, 8.012], [10.278, 2.436, 5.986], [1.534, 9.712, 12.37], [7.044, 1.832, 7.341], [9.418, 1.332, 20.78], [3.06, 3.125, 22.523], [5.381, 1.378, 19.197], [1.811, 6.617, 24.109], [5.915, 4.871, 24.533], [1.53, 6.461, 18.618], [2.724, 10.092, 20.399], [0.665, 4.868, 24.535], [1.812, 3.119, 24.109], [6.129, 8.309, 17.222], [8.31, 3.118, 22.523], [4.158, 1.384, 20.881], [6.938, 8.226, 20.332], [9.723, 8.367, 23.005], [7.062, 3.119, 24.11], [1.355, 3.224, 18.908], [2.77, 3.141, 20.452], [0.667, 8.368, 24.529], [4.474, 8.371, 23.005], [5.589, 10.121, 22.72], [4.199, 4.792, 20.722], [5.318, 4.667, 18.668], [6.876, 1.412, 20.699], [0.667, 1.369, 24.532], [8.309, 6.622, 22.522], [6.693, 10.251, 18.922], [9.432, 6.658, 18.998], [5.384, 8.509, 19.068], [3.108, 4.872, 24.481], [8.125, 6.613, 20.486], [0.337, 6.616, 22.72], [0.056, 6.43, 14.348], [4.164, 8.362, 20.874], [1.683, 8.272, 20.457], [8.12, 10.164, 20.414], [9.471, 8.488, 20.84], [0.34, 3.119, 22.719], [3.058, 10.118, 22.521], [10.291, 4.853, 17.132], [9.724, 4.867, 23.006], [4.011, 2.963, 18.813], [6.614, 3.008, 18.765], [0.204, 1.38, 19.043], [1.649, 1.361, 20.558], [8.359, 1.373, 24.481], [1.81, 10.118, 24.106], [0.222, 8.35, 19.023], [1.326, 10.128, 18.763], [4.51, 6.659, 18.911], [9.724, 1.37, 23.005], [5.916, 1.369, 24.534], [7.06, 6.62, 24.108], [7.917, 3.167, 20.426], [3.109, 8.369, 24.48], [2.939, 6.571, 20.332], [3.108, 1.371, 24.474], [8.156, 1.744, 16.867], [8.356, 4.87, 24.478], [4.474, 4.87, 23.006], [9.417, 4.855, 20.913], [8.359, 8.37, 24.481], [8.308, 10.121, 22.524], [0.192, 4.934, 19.247], [5.588, 3.12, 22.721], [3.059, 6.62, 22.522], [5.917, 8.372, 24.532], [4.117, 10.117, 18.945], [0.335, 10.118, 22.719], [0.362, 8.224, 16.939], [4.476, 1.369, 23.003], [7.062, 10.12, 24.11], [5.588, 6.621, 22.718], [1.673, 4.948, 20.696], [8.363, 3.747, 17.037], [4.473, 7.408, 13.665], [1.968, 8.441, 13.284], [6.922, 5.044, 20.214], [0.812, 6.428, 16.181], [4.536, 0.524, 15.399], [9.283, 3.233, 18.927], [4.692, 1.487, 13.673], [5.597, 6.588, 15.846], [2.792, 1.32, 15.892], [2.414, 3.334, 16.705], [3.454, 9.337, 15.221], [3.78, 2.172, 11.26], [8.855, 9.6, 15.591], [7.995, 9.919, 12.994], [0.403, 1.614, 17.061], [8.352, 3.812, 15.051], [7.441, 10.492, 16.988], [0.842, 10.351, 15.891], [6.051, 8.348, 12.046], [4.353, 4.788, 16.91]]}, "structure_after_r2SCAN": {"cell_angstrom": [10.5, 10.5, 30.0], "elements": "Si O Si O Si O Si Si O O O Si O Si O O O Si O O O O Si O Si O O O O Si O O O O O O Si Si Si Si Si O O O O O Si O O O O O O O O O Si O O O Si Si O O O Si O Si O O Si Si O O Hf Hf O O Hf O Hf O O O O Hf Hf O Hf O Hf O O Hf O O O O O Hf O Hf O O O O Hf O O O O Hf O O Hf O O Hf Hf O O Hf O Hf Hf O Hf O O O Hf O O O Hf O O O O O O Hf Hf O O Zr O O O Zr Zr O O La O La O O O O O O Zr La La O", "tags": "0101000011111101111111011001100100101110100001111000001000010100110100101212211221211221122211122111212111112212111122111222121212212212221212221111111111111111111111", "positions_angstrom": [[3.743, 9.258, 7.562], [10.06, 4.189, 12.961], [0.996, 9.025, 6.721], [5.696, 3.808, 10.784], [5.669, 6.847, 7.728], [3.729, 0.395, 7.776], [1.188, 6.043, 6.401], [9.689, 3.949, 6.17], [6.462, 10.246, 15.041], [4.811, 10.264, 11.668], [6.95, 5.278, 17.251], [8.689, 1.621, 9.587], [1.746, 6.951, 10.205], [1.83, 5.391, 10.714], [6.398, 7.084, 9.153], [1.481, 4.564, 14.851], [5.501, 1.15, 17.01], [0.707, 5.164, 13.566], [0.466, 4.668, 10.147], [9.065, 0.799, 10.931], [9.205, 10.225, 18.596], [3.162, 4.554, 10.219], [3.985, 4.706, 6.523], [0.054, 10.152, 12.901], [8.819, 3.336, 13.542], [5.349, 4.508, 5.597], [6.988, 3.467, 7.431], [8.339, 3.155, 10.107], [9.266, 1.76, 13.486], [10.188, 5.199, 8.836], [9.614, 4.097, 7.797], [1.43, 9.45, 10.773], [8.946, 6.193, 9.12], [3.477, 3.138, 6.761], [1.74, 5.426, 12.326], [4.702, 2.614, 8.843], [3.977, 1.002, 12.252], [7.706, 9.357, 14.447], [4.265, 3.322, 10.245], [4.295, 1.884, 7.458], [7.267, 3.954, 11.077], [2.595, 9.152, 6.413], [4.532, 5.652, 7.773], [8.241, 4.316, 5.465], [0.747, 9.041, 8.331], [2.467, 0.486, 12.683], [3.144, 8.05, 14.296], [7.175, 7.878, 14.168], [2.627, 7.044, 15.455], [8.18, 1.117, 6.426], [0.695, 7.567, 6.054], [9.844, 1.242, 8.436], [0.072, 10.287, 6.233], [0.232, 5.026, 5.584], [7.963, 8.102, 10.861], [2.716, 5.594, 5.998], [6.854, 4.629, 6.279], [5.634, 1.477, 6.646], [7.288, 1.22, 8.837], [7.525, 3.447, 12.579], [9.772, 1.103, 6.784], [9.205, 0.472, 12.506], [5.046, 8.304, 7.226], [3.22, 8.6, 8.955], [7.464, 5.557, 11.061], [7.774, 6.78, 10.033], [6.85, 6.189, 6.789], [1.721, 8.445, 9.554], [0.929, 5.877, 8.012], [10.278, 2.436, 5.986], [1.524, 9.733, 12.344], [7.044, 1.832, 7.341], [9.371, 1.474, 20.692], [3.004, 3.27, 22.436], [5.344, 1.513, 19.118], [1.755, 6.762, 24.022], [5.858, 5.017, 24.446], [1.505, 6.591, 18.553], [2.679, 10.231, 20.308], [0.609, 5.013, 24.449], [1.756, 3.265, 24.022], [6.124, 8.45, 17.159], [8.254, 3.264, 22.436], [4.111, 1.521, 20.794], [6.898, 8.357, 20.246], [9.667, 8.512, 22.918], [7.006, 3.265, 24.023], [1.323, 3.365, 18.84], [2.736, 3.282, 20.371], [0.611, 8.513, 24.443], [4.418, 8.517, 22.918], [5.533, 10.266, 22.633], [4.165, 4.934, 20.639], [5.288, 4.796, 18.593], [6.833, 1.549, 20.629], [0.611, 1.515, 24.445], [8.252, 6.768, 22.436], [6.642, 10.384, 18.87], [9.395, 6.8, 18.906], [5.343, 8.647, 18.984], [3.052, 5.018, 24.394], [8.088, 6.752, 20.397], [0.281, 6.761, 22.633], [0.038, 6.506, 14.242], [4.117, 8.51, 20.784], [1.642, 8.412, 20.366], [8.077, 10.296, 20.334], [9.431, 8.628, 20.756], [0.283, 3.265, 22.632], [3.002, 10.264, 22.435], [10.273, 4.978, 17.067], [9.668, 5.013, 22.919], [3.98, 3.104, 18.736], [6.579, 3.14, 18.701], [0.163, 1.536, 18.976], [1.604, 1.504, 20.479], [8.303, 1.518, 24.394], [1.754, 10.263, 24.02], [0.178, 8.486, 18.942], [1.273, 10.273, 18.68], [4.483, 6.792, 18.826], [9.668, 1.515, 22.918], [5.86, 1.515, 24.448], [7.004, 6.766, 24.021], [7.872, 3.304, 20.346], [3.053, 8.515, 24.393], [2.902, 6.714, 20.236], [3.052, 1.517, 24.388], [8.105, 1.856, 16.843], [8.3, 5.016, 24.391], [4.418, 5.016, 22.919], [9.378, 5.006, 20.831], [8.303, 8.516, 24.394], [8.252, 10.266, 22.437], [0.168, 5.079, 19.18], [5.532, 3.265, 22.634], [3.003, 6.765, 22.436], [5.861, 8.518, 24.445], [4.065, 10.253, 18.85], [0.279, 10.264, 22.632], [0.343, 8.333, 16.866], [4.42, 1.515, 22.917], [7.006, 10.265, 24.023], [5.532, 6.767, 22.631], [1.638, 5.089, 20.633], [8.359, 3.85, 16.972], [4.476, 7.443, 13.631], [1.989, 8.451, 13.21], [6.892, 5.188, 20.122], [0.758, 6.541, 16.091], [4.522, 0.617, 15.334], [9.259, 3.372, 18.865], [4.659, 1.577, 13.601], [5.614, 6.68, 15.787], [2.783, 1.409, 15.848], [2.399, 3.45, 16.641], [3.471, 9.414, 15.131], [3.662, 2.195, 11.206], [8.833, 9.709, 15.546], [7.966, 10.018, 12.952], [0.368, 1.764, 16.994], [8.418, 3.868, 14.99], [7.419, 10.593, 16.943], [0.847, 10.477, 15.865], [6.018, 8.42, 12.019], [4.348, 4.907, 16.833]]}, "run_times": ["melt and quench of 2 cells with the learned potential PET-MAD, 64 runs (166 atoms): 2,901 to 5,282 s each on 4 vCPUs (AMD EPYC, Intel Xeon).", "r²SCAN relaxation, 128 runs (166 atoms): 140 to 1,942 s each on 16 vCPUs (AMD EPYC, Intel Xeon).", "HSE06 single point, 4 runs (166 atoms): 425 to 568 s each on 16 vCPUs (AMD EPYC)."]}